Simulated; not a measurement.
{"title": "Cl₂ breaking its Cl–Cl bond, on bare amorphous InGaZnO₄", "sort": "an etchant's dissociation", "process": "chemical etching, by neutral molecules or atoms in a vacuum, with no ions, light or solvent", "equation": "the surface + Cl₂(g) → Cl (on 1 O) + Cl (on 1 Zn)", "notation": "A star marks an atom that is bound to the rest of the solid, a dot a dangling bond, and (g) one molecule or atom in the gas.", "surface": "bare amorphous InGaZnO₄.", "molecules": ["Cl₂, chlorine"], "series": [{"series": "A molecule breaks one of its bonds on a bare surface (the surface: bare amorphous InGaZnO₄)", "what_changes": "the etchant", "here": "Cl₂"}, {"series": "A molecule breaks one of its bonds on a bare surface (the etchant: Cl₂)", "what_changes": "the surface and its site", "here": "bare amorphous InGaZnO₄"}], "method": {"slab": "The slab was cut from a glass that the learned potential PET-MAD-S 1.6 quenched from the melt, and that r²SCAN+rVV10 relaxed to zero stress. Its lower part is held, and carries three split water molecules. That potential placed the water, and annealed the slab, and r²SCAN+rVV10 then chose among several forms. For this record DFT relaxed all but the 49 held atoms of the slab's 93 (Ga₁₂In₁₂Zn₁₂H₆O₅₁), in a periodic cell of 10.83 by 10.76 Å at 88° (1.16 nm²) that is 27.5 Å high. The cell's sides and the held atoms' places were set beforehand, with our DFT code, another plane-wave PAW code.", "dft": "Plane-wave PAW DFT in VASP 6.6.1, with a cutoff of 500 eV, the Γ point alone, Gaussian smearing of 0.01 eV and a dipole correction. Each gas is one molecule in a box, at the same cutoff. The PAW datasets are VASP's Cl_h, Ga_d, H_GW, In_d, O_GW_new and Zn_GW, whose projectors are applied in real space on slabs. Structures were converged on r²SCAN+rVV10's own forces, to 0.03 eV/Å unless a doubt says otherwise, by our optimiser, in which a learned potential only chooses the next point. Each energy is then a single point from a fresh start, with its total moment held at a whole number. Where a closed shell on a slab had orbitals that polarise easily, or a narrow gap, a start with opposed moments was tried too, and a triplet if that won, if the gap was narrow or, in r²SCAN+rVV10, if one atom had filled and empty levels close together. A molecule with a small gap was tried at other total moments. Other methods began from r²SCAN+rVV10's moments, and on a slab kept an open shell's total. The lowest state is given, and that search can miss a lower one. The values in HSE06-D3(BJ), rev-vdW-DF2 and RPBE are such single points on r²SCAN+rVV10's structures, and not those methods' own minima or saddles. RPBE has no dispersion term, so can put a state that dispersion binds, as it does a large adsorbed molecule, far too high. Short launches in RPBE start each run, seed its spins, and print the charges of r²SCAN+rVV10's orbitals, which they then hold still. Their energies and forces, of which VASP can warn, aren't used. HSE06's exact exchange is on VASP's coarser grid (PRECFOCK = Fast), which by an estimate puts about 1% of such cases off by 0.02 to 0.05 eV, or over 10% of a small value.", "search": "Paths were searched with the potential PET-MAD (PET-MAD-S 1.6, learned from r²SCAN without spin), with D3(BJ) added. From 16 choices of reacting atoms it relaxed 112 poses with the bonds half made, tried to climb from 17 of them to saddles, and drove the bonds from 10 other starts, and found 6 paths, repeats included. The choices were of these sorts: with Cl drawn to In and Cl to O; with Cl drawn to Ga and Cl to O; with Cl drawn to Zn and Cl to O. One of the lowest paths was then tried in DFT. A lower path, or another reaction altogether, may exist. Any barrier between the gas and the path's start wasn't searched for in DFT. Beside those counts, a second search from 40 new starts, with another learned potential, offered DFT two further paths. The lowest product was sought from poses of the whole gas, and then by 204 relaxations in another learned potential, with the fragments set down at random sites or as in like cases' products. DFT relaxed 5 of the forms that those searches gave. The times that are listed leave out those searches' runs on the potentials.", "zero_point_terms": "They are harmonic, from the vibrations of 8 atoms at and around the reacting bonds, with all the others held. DFT's are from central differences of 0.03 Å, which soften the turning of an X–H, so that a free H₂'s or HF's reads up to about 200i cm⁻¹. "}, "known_errors": ["This sort of step hasn't been checked against measurements. Where 17 saddles from the same search were set against experiments, mostly for small molecules on silicon and metals, r²SCAN+rVV10's energy from the gas was off by 0.38 eV on average (70% of their mean size), and too low in 16. These checks, and any counts of repeated searches, are from calculations in our DFT code, another code. The quickest 26 of 28 steps that were searched afresh in both codes had the same sort of outcome, though in one a search found only a part of the path. Their r²SCAN+rVV10 barriers and other energies differed by a mean 0.018 eV (under 2%), and by at most 0.05 eV but for two reaction energies (0.13 and 0.28 eV), whose searches probably found different products. The other 2 weren't compared.", "In a random 44 steps with a whole barrier, a harder search from another seed moved that by a mean 0.04 eV (3%), and lowered no highest saddle by over 0.05 eV, but in two it found only a barrier 0.3 or 0.5 eV (5 or 48%) higher. Of eight with a partial or stray path, it lowered one by 1.05 eV (75% of those barriers' mean). Of 11 with no barrier, it gave a saddle in one. ", "Energies are electronic ones, extrapolated to no smearing, with no zero-point, thermal or entropy terms and no spin–orbit coupling. They hold for this slab and coverage, and the slab's size wasn't varied for this case."], "doubts": ["This is one patch of 1.2 nm² of one glass, whose sites differ from each other and from other patches'."], "reacting_bonds": {"mechanism_searched": "One Cl–Cl bond parts. The halves were drawn towards open atoms of the surface, but are free to end anywhere, or to part further.", "site_and_mechanism": "with Cl drawn to Ga and Cl to O", "bonds_to_break": ["Cl94–Cl95"], "pairs_that_the_search_drew_together": ["Ga81–Cl94", "O66–Cl95"]}, "outcome": "No barrier was found along this path. DFT followed it downhill to the reacted state. It starts 0.13 eV below the reactants apart, with the gas's nearest atom 3.4 Å from one of the surface's. The gas can also stay whole, as the adsorbed complex, and the barrier from that is unknown. At the path's end the molecule's bond is only stretched, by 28%. Its full parting wasn't followed, and may have a barrier, and a much lower product. The lowest product found is Cl (on 1 O and 1 Zn) + Cl (on 2 Zn).", "values": [{"quantity": "barrier from the path's start to its end", "definition": "No saddle was found, in r²SCAN+rVV10. The other methods didn't test that.", "eV": {"r²SCAN+rVV10": 0.0}}, {"quantity": "adsorption energy"}, {"quantity": "reaction energy", "definition": "The energy of the path's end less that of the reactants apart. It's negative where the step releases energy. The product is the minimum in which this path ends, and may not be the lowest.", "eV": {"r²SCAN+rVV10": -1.28, "HSE06-D3(BJ)": -1.09, "rev-vdW-DF2": -1.09, "RPBE": -0.36}, "agreement": "The slab's 3 methods with dispersion agree on the sign, and span 0.19 eV, or 15% of r²SCAN+rVV10's value. RPBE, without dispersion, has the same sign as r²SCAN+rVV10.", "zero_point_term_to_add_eV": {"r²SCAN+rVV10": 0.03}}, {"quantity": "reaction energy to the lowest product found", "definition": "The energy of the same bond's splitting, to the lowest product of a separate search over sites and conformers, which a learned potential proposed and DFT relaxed. No path to that product was calculated. This case's series take this value. In it Cl94 is bonded to O61 and Zn60; Cl95 is bonded to Zn62 and Zn73. The lowest product also has Zn60–O61 parted, which its energy includes.", "eV": {"r²SCAN+rVV10": -1.81, "HSE06-D3(BJ)": -1.74, "rev-vdW-DF2": -1.43, "RPBE": -0.73}, "agreement": "The slab's 3 methods with dispersion agree on the sign, and span 0.38 eV, or 21% of r²SCAN+rVV10's value. RPBE, without dispersion, has the same sign as r²SCAN+rVV10."}], "states": {"about": "All of these are r²SCAN+rVV10's, unless a key names another method. An atom's number is its place in the cell, and a bonded neighbour is any atom within about 1.3 times the sum of the covalent radii, which at a saddle can be a mere contact. Energies count from the surface before the step, with any arriving gas far away. A slab's gap and edges are those of the whole thin slab at its k-points, surface states and underside included, so they aren't the material's own. Where a molecule has no bound empty level, its LUMO is a state of its box. The dipole is the whole cell's, and is positive where its positive end is on top. Bader's charges are from VASP's smooth valence density, in basins that critic2 found, and in tests lay up to 0.23 e from those of our DFT code (about 6% of Si's, and 10% of H's). ", "in_order": [{"state": "the surface before the step", "is": "a minimum", "bonded_neighbours_Å": {"O66": "Ga81 1.82, Ga83 1.83", "Ga81": "O66 1.82, O67 1.87, O79 1.90, O69 1.90"}, "bader_charges_e": {"O66": -1.18, "Ga81": 1.88}, "gap_eV": {"r²SCAN+rVV10": 1.92, "HSE06-D3(BJ)": 2.99}, "band_edges_from_the_vacuum_eV": {"r²SCAN+rVV10": {"highest_filled": -7.24, "lowest_empty": -5.32}, "HSE06-D3(BJ)": {"highest_filled": -8.03, "lowest_empty": -5.04}}, "dipole_e_Å": -1.21}, {"state": "the arriving gas", "is": "a molecule of Cl₂", "lengths_Å": {"Cl94–Cl95": 1.99}, "bonded_neighbours_Å": {"Cl94": "Cl95 1.99", "Cl95": "Cl94 1.99"}, "bader_charges_e": {"Cl94": 0.0, "Cl95": 0.0}, "homo_lumo_gap_eV": {"r²SCAN+rVV10": 3.5, "HSE06-D3(BJ)": 4.8}}, {"state": "the adsorbed complex", "is": "a minimum off the path, the lowest that was found with the gas whole, which may lie at another site", "lengths_Å": {"Cl94–Cl95": 2.02, "Cl94–Zn62": 2.56, "Cl95–Zn73": 3.03}, "bonded_neighbours_Å": {"Zn62": "O71 1.90, O74 1.90, O80 1.96, Cl94 2.56", "Zn73": "O69 1.84, O61 1.84, O80 2.07", "Cl94": "Cl95 2.02, Zn62 2.56", "Cl95": "Cl94 2.02"}, "bader_charges_e": {"Zn62": 1.26, "Zn73": 1.25, "Cl94": 0.02, "Cl95": -0.01, "sum over the atoms from the gas": 0.01}, "gap_eV": {"r²SCAN+rVV10": 1.76, "HSE06-D3(BJ)": 3.03}, "dipole_e_Å": -0.99}, {"state": "the path's start", "is": "no minimum, but the point from which DFT's free relaxation began, as the potential's search placed it", "energy_eV": -0.13, "lengths_Å": {"Cl94–Cl95": 1.99, "Ga81–Cl94": 3.86, "O66–Cl95": 3.47}}, {"state": "the path's end", "is": "a minimum", "energy_eV": -1.28, "lengths_Å": {"Cl94–Cl95": 2.54, "Ga81–Cl94": 5.29, "O66–Cl95": 4.11}, "bonded_neighbours_Å": {"O66": "Ga81 1.81, Ga83 1.83", "Ga81": "O66 1.81, O67 1.86, O69 1.91, O79 1.93", "Cl94": "O82 1.86, In63 2.89", "Cl95": "Zn62 2.26"}, "bader_charges_e": {"O66": -1.18, "Ga81": 1.87, "Cl94": 0.11, "Cl95": -0.47, "sum over the atoms from the gas": -0.36}, "gap_eV": {"r²SCAN+rVV10": 1.92, "HSE06-D3(BJ)": 3.05}, "dipole_e_Å": -1.28}]}, "structures": {"about": "Positions in Å of the reacting groups and the atoms that hold them, with the vacuum along +z. The minima and saddles are r²SCAN+rVV10's. The slab is periodic in its plane, so two bonded atoms may be printed a cell apart.", "the path's start": "Zn62 9.33 10.88 15.44; In63 13.09 13.84 16.27; O66 7.37 7.87 17.02; O67 8.35 7.84 14.57; O69 10.44 6.86 16.52; O79 8.85 4.96 15.86; Ga81 8.58 6.82 16.13; O82 11.63 14.62 17.40; Ga83 7.02 8.89 15.55; Cl94 8.96 17.68 19.99; Cl95 7.23 18.52 20.46", "the path's end": "Zn62 9.39 10.85 15.86; In63 13.20 13.76 16.11; O66 7.36 7.79 17.03; O67 8.37 7.78 14.59; O69 10.46 6.81 16.55; O79 8.88 4.89 15.88; Ga81 8.58 6.78 16.15; O82 11.78 14.66 17.43; Ga83 7.06 8.87 15.57; Cl94 11.03 13.01 17.86; Cl95 10.21 10.60 17.95"}, "run_times": ["search for the step's paths with the learned potential PET-MAD and D3(BJ) (95 atoms): 1,568 s on 16 vCPUs (AMD EPYC).", "starts for a second search with the learned potential PET-MAD and D3(BJ) (95 atoms): 408 s on 8 vCPUs (AMD EPYC).", "searches for saddles and their ends with a learned potential, and not DFT (95 atoms): 82 s on one shared H100.", "single points on a second search's paths with the learned potential PET-MAD and D3(BJ) (95 atoms): 69 s on 4 vCPUs (AMD EPYC).", "r²SCAN+rVV10 relaxation in VASP, with the learned potential PET-MAD choosing the steps, 9 runs (93 to 95 atoms): 677 to 2,397 s each on 32 vCPUs (AMD EPYC, Intel Xeon).", "r²SCAN+rVV10 single point in VASP, after a rough start in RPBE, 11 runs (93 to 95 atoms): 761 to 4,067 s each on 32 vCPUs (AMD EPYC, Intel Xeon).", "r²SCAN+rVV10 relaxation of a molecule in VASP, with the learned potential PET-MAD choosing the steps (2 atoms): 92 s on 8 vCPUs (AMD EPYC).", "r²SCAN+rVV10 single point of a molecule in VASP, after a rough start in RPBE (2 atoms): 130 s on 8 vCPUs (AMD EPYC).", "r²SCAN+rVV10 search for saddles and their ends in VASP, with the learned potential PET-MAD choosing the steps (95 atoms): 7,915 s on 32 vCPUs (AMD EPYC).", "rev-vdW-DF2 single point in VASP, after a rough start in RPBE, 4 runs (93 to 95 atoms): 647 to 1,464 s each on 16 vCPUs (AMD EPYC, Intel Xeon).", "RPBE single point in VASP, after a rough start in RPBE, 4 runs (93 to 95 atoms): 397 to 1,487 s each on 16 vCPUs (AMD EPYC, Intel Xeon).", "HSE06-D3(BJ) single point in VASP, after a rough start in RPBE, 4 runs (93 to 95 atoms): 1,035 to 3,286 s each on 32 vCPUs (AMD EPYC, Intel Xeon).", "rev-vdW-DF2 single point of a molecule in VASP, after a rough start in RPBE (2 atoms): 137 s on 8 vCPUs (AMD EPYC).", "RPBE single point of a molecule in VASP, after a rough start in RPBE (2 atoms): 50 s on 8 vCPUs (AMD EPYC).", "HSE06-D3(BJ) single point of a molecule in VASP, after a rough start in RPBE (2 atoms): 31 s on 8 vCPUs (AMD EPYC).", "r²SCAN+rVV10 force constants by finite differences in VASP, 3 runs (93 to 95 atoms): 6,504 to 9,667 s each on 32 vCPUs (AMD EPYC).", "r²SCAN+rVV10 force constants by finite differences in VASP (2 atoms): 271 s on 8 vCPUs (AMD EPYC)."]}